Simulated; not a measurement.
{"formula": "MnSiO3", "space_group": "C2/c", "property": "the elastic constants, and the bulk, shear and Young's moduli", "method": {"name": "small strains, starting from the crystal as relaxed in vdW-DF3-opt2", "program": "VASP 6.6.1", "run_in": "vdW-DF3-opt2", "as_run": ["VASP strained the relaxed crystal, in vdW-DF3-opt2."], "by_quantity": ["bulk modulus: vdW-DF3-opt2, Hill's mean"], "in_general": "The cell is strained slightly along each independent direction, its atoms are relaxed, and the elastic constants are read from the stresses, in the ground state's own method and magnetic order. The moduli are Hill's means for a dense polycrystal at 0 K. They say how a perfect crystal gives at first, and nothing of when it yields or breaks. Our DFT code, VASP or ABINIT gives the forces and stresses, and our own scripts fit the constants to them. Outside our DFT code they also relax the atoms, and they correct VASP's stress for its cutoff."}, "notes": ["VASP strained the relaxed crystal, in vdW-DF3-opt2."], "values": {"bulk_modulus_in_GPa": 84, "shear_modulus_in_GPa": 40, "Young's_modulus_in_GPa": 104}, "structure": {"cell": {"a": 9.889, "b": 9.367, "c": 5.316, "beta": 109.47}, "sites": [["Mn", "4e", 0, 0.1107, 0.25], ["Mn", "4e", 0, 0.758, 0.25], ["Si", "8f", 0.1987, 0.4168, 0.2358], ["O", "8f", 0.1252, 0.0835, 0.6549], ["O", "8f", 0.125, 0.2633, 0.131], ["O", "8f", 0.1441, 0.4708, 0.4814]], "relaxed_in": "vdW-DF3-opt2", "starting_structure": "a measured one from the Crystallography Open Database"}, "notes_on_the_results": {"notes": ["Elastic constants in GPa (atoms relaxed under strains of about 1%, x along a and y in the plane of a and b): C₁₁ = 129, C₁₂ = 55.1, C₁₃ = 59.2, C₂₂ = 114, C₂₃ = 82.6, C₃₃ = 234, C₄₄ = 52.1, C₅₅ = 31.1, C₆₆ = 40.1, C₁₅ = 20.1, C₂₅ = 21.2, C₃₅ = 26.0, C₄₆ = 4.0.", "A polycrystal, by Hill's mean: bulk modulus 84.4 GPa, shear modulus 40.3 GPa, Young's modulus 104 GPa, Poisson's ratio 0.29."]}, "run_times": {"this_calculation": ["The learned potential PET-OMat, finite-difference Hessian to precondition DFT's relaxation, 9 runs (40 atoms): 16 to 24 s each on 4 vCPUs (AMD EPYC), summing to 3.0 min.", "VASP, vdW-DF3-opt2 relaxation in a fixed cell for the elastic constants, 9 runs (40 atoms, 45 k-points, spin-polarised): from 12 min (2 steps) to 58 min (5 steps) on 32 vCPUs, summing to 5.1 h.", "Together these used 162 vCPU-hours."]}}